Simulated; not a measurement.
{"formula": "K5Na3Cl8", "space_group": "R-3m", "property": "Bader charges", "method": {"name": "r²SCAN+rVV10, with Bader's analysis of the density", "program": "our DFT code", "known_error": "In our tests on over 100 crystals, our DFT code's and VASP's mean charges of an element differed by 0.01 e in the median, and by about 0.3 e at most, in perchlorates, where our DFT code's match a calculation with all the electrons."}, "notes": ["A Bader charge is not an oxidation state: in a salt it's usually smaller, and in an alloy it also counts how the atoms share the space.", "Our own script averages the atoms' charges, and gives any maximum of the density on a bond between two like atoms of a non-metal or metalloid to those atoms.", "The remaining notes are on the crystal's structure and ground state.", "The gap of a halide in r²SCAN+rVV10 is typically 25 to 35% too narrow, by our tests."], "values": {"mean_charges_e": {"K": 0.84, "Na": 0.89, "Cl": -0.86}, "mean_basin_volumes_Å3": {"K": 20.5, "Na": 9.8, "Cl": 37.4}}, "structure": {"cell": {"a": 8.46, "c": 20.89}, "sites": [["K", "3a", 0, 0, 0], ["K", "3b", 0, 0, 0.5], ["K", "9d", 0.5, 0, 0.5], ["Na", "9e", 0.5, 0, 0], ["Cl", "6c", 0, 0, 0.2587], ["Cl", "18h", 0.1601, 0.8399, 0.5899]], "relaxed_in": "r²SCAN+rVV10", "starting_structure": "a calculated one from the Alexandria database"}, "ground_state": {"method": "r²SCAN+rVV10", "program": "our DFT code", "energy_above_hull_meV_per_atom": 24, "magnetic_order": "none"}, "run_times": {"this_property": ["Our DFT code, r²SCAN+rVV10 single point with Bader charges (16 atoms, 98 k-points): 39 s on 4 vCPUs (Intel Xeon)."]}}